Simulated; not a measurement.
{"formula": "SnO", "space_group": "P2_12_12_1", "property": "band gap", "method": {"name": "HSE06, without phonons or spin–orbit coupling, but for the values that name the coupling", "program": "dft", "known_error": "In our tests on 31 oxides and halides of Zn, Cd, Ga, In, Ge, Sn or Sb, HSE06's gap was nearly always narrower than the measured one, by 0.55 eV on average."}, "notes": ["The change that spin–orbit coupling makes to the gap is from HSE06 made self-consistent with it."], "caution": "The crystal's structure or ground state is in some doubt; see the notes after the results.", "structure": {"cell": {"a": 4.979, "b": 5.519, "c": 11.438}, "sites": [["Sn", "4a", 0.148, 0.0026, 0.4841], ["Sn", "4a", 0.2106, 0.6855, 0.7511], ["O", "4a", 0.0111, 0.0465, 0.3088], ["O", "4a", 0.1931, 0.6537, 0.9376]], "relaxed_in": "r²SCAN", "starting_structure": "a calculated one from the Alexandria database"}, "values": {"band_gap_eV": 1.25, "gap_type": "direct", "valence_top_at": "Γ", "conduction_bottom_at": "Γ", "least_direct_gap_eV": 1.25, "band_gap_with_spin_orbit_eV": 1.24, "least_direct_gap_with_spin_orbit_eV": 1.24}, "measured": ["Measured on SnO (P4/nmm): band gap 0.7 eV (indirect, approximate).", "Measured on SnO (P4/nmm): smallest direct gap 2.27 eV.", "Measured on SnO (P4/nmm): smallest direct gap 2.5 eV."], "ground_state": {"method": "r²SCAN", "program": "dft", "energy_above_hull_meV_per_atom": 111, "band_gap_eV": 0.93, "band_gap_with_spin_orbit_eV": 0.92, "magnetic_order": "none"}, "notes_on_the_results": {"notes": ["The remaining notes are on the crystal's structure and ground state.", "Another structure of this formula, a measured one (COD 1100021) in space group P4/nmm, lies 71 meV per atom below the crystal."]}, "run_times": {"this_property": ["HSE06 single point, 2 runs (16 atoms): 14 s (18 k-points) and 44 s (64 k-points) on 16 vCPUs (AMD EPYC).", "HSE06+SOC single point (16 atoms, 18 k-points): 1.7 min on 16 vCPUs (AMD EPYC).", "Together these used 42 vCPU-minutes."]}}